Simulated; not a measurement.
{"formula": "Co3Al2Si3O12", "space_group": "Ia-3d", "property": "electronic permittivity and Born charges", "method": {"name": "HSE06 perturbation theory, with the ions held, on the structure from r²SCAN+U (U = 2.3 eV on Co), in its magnetic order", "program": "dft", "known_error": "In our tests of HSE06 on 15 magnetic insulators, beside four in which it gave no value or didn't finish, the electronic permittivity was typically 6% from the measured one, and no crystal's mean error was much over 10%, except in two compounds of Eu, whose values were 20 and 51% too high."}, "notes": ["The indices and the reflectance, at normal incidence, hold well below the gap and above the vibrations, and the polarisability is by Clausius and Mossotti's relation.", "Tensors have x along a and y in the plane of a and b, and a Born tensor is that of the atom at its site's listed position, with a row for each direction of the field.", "The structure's stability wasn't tested in HSE06.", "The remaining notes are on the crystal's structure and ground state.", "In our tests on oxides, the gap in r²SCAN with a U missed measured ones by 0.5 eV on average, and was about as often too wide as too narrow.", "r²SCAN+U can choose the wrong magnetic order, or give one to a crystal that really has none."], "values": {"electronic_permittivity": 3.39, "refractive_index": 1.84, "principal_refractive_indices": [1.841, 1.841, 1.841], "birefringence": 0.0, "reflectance_below_the_gap": 0.088, "electronic_polarisability_Å3_per_formula_unit": 19.9, "electronic_permittivity_tensor": [[3.39, 0, 0], [0, 3.39, 0], [0, 0, 3.39]], "born_charges_e": [{"site": "Co", "mean": 2.51, "tensor": [[2.71, 0, 0], [0, 2.42, 0.12], [0, 0.12, 2.42]]}, {"site": "Al", "mean": 3.13, "tensor": [[3.13, -0.09, 0.04], [0.04, 3.13, -0.09], [-0.09, 0.04, 3.13]]}, {"site": "Si", "mean": 3.26, "tensor": [[3.67, 0, 0], [0, 3.06, 0.09], [0, -0.09, 3.06]]}, {"site": "O", "mean": -1.97, "tensor": [[-1.97, 0.07, -0.25], [0.13, -1.79, 0.22], [-0.23, 0.15, -2.14]]}]}, "structure": {"cell": {"a": 11.456}, "sites": [["Co", "24c", 0.125, 0, 0.25], ["Al", "16a", 0, 0, 0], ["Si", "24d", 0.375, 0, 0.25], ["O", "96h", 0.0339, 0.0514, 0.6528]], "relaxed_in": "r²SCAN+U (U = 2.3 eV on Co)", "starting_structure": "a measured one from the Crystallography Open Database"}, "ground_state": {"method": "r²SCAN+U", "program": "dft", "energy_above_hull_meV_per_atom": 13, "magnetic_order": "antiferromagnetic"}, "run_times": {"this_property": ["HSE06 single point (80 atoms, 2×2×2 k-mesh, spin-polarised): 14 min on 16 vCPUs (AMD EPYC).", "HSE06 DFPT permittivity and Born charges with their ground state (80 atoms, 2×2×2 k-mesh, further k-points of its own for the field's response, spin-polarised): 9.8 min on 32 vCPUs (AMD EPYC).", "Together these used 8.9 vCPU-hours."]}}